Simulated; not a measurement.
{"formula": "K2PuO2F4", "space_group": "C2/m", "property": "relaxed structure and formation energy", "method": {"name": "r²SCAN", "program": "dft", "known_error": "On compounds of Pa to Cm in our tests, with or without rVV10, it missed over 50 measured formation enthalpies by 0.07 to 0.08 eV per atom and 147 volumes by 2.2% on average."}, "notes": ["A learned potential took the relaxation's first steps, and DFT finished it. No distortion of lower symmetry was looked for, except any that an order of spins or orbitals brings, so the crystal may be unstable against one.", "The values with spin–orbit coupling rest on a further run, with no atom moved and the spins started along c. All the others leave it out. With Pa to Cm we haven't tested the coupling's effect on the formation energy against measurement, and it can differ much between functionals and between programs.", "The hull is built from a list of measured and predicted phases of these elements, in the same method. Most of those were relaxed by a learned potential and then loosely by DFT, which in a few left the potential's cell as it was.", "In our tests the cohesive energies of Th to Cm missed by up to 1 eV per atom.", "The density takes Pu's mass number as 244.", "The formation energy is relative to bcc K, distorted δ-Pu (not its usual form, antiferromagnetic in r²SCAN, unlike the real metal), O₂ molecules and F₂ molecules.", "Our list of phases has no other structure of this formula, so none was compared.", "A partly filled 5f shell has several states in r²SCAN, and a calculation can end in one that is up to 0.1 eV per atom above the lowest, with another gap and another ranking of the magnetic orders.", "The moments on plutonium are the spins alone, without the orbital moment, which opposes the spin and is usually as large or larger. The real moments on plutonium, and their order, may be quite different, or they may vanish.", "Plutonium has no stable isotope, so this crystal is radioactive.", "r²SCAN can choose the wrong magnetic order, or give one to a crystal that really has none."], "caution": "Some of these results are doubtful; see the notes after them.", "structure": {"cell": {"a": 10.261, "b": 6.321, "c": 4.498, "beta": 91.41}, "sites": [["K", "4i", 0.34, 0, 0.6978], ["Pu", "2a", 0, 0, 0], ["O", "4i", 0.127, 0, 0.2717], ["F", "8j", 0.1056, 0.262, 0.7903]], "relaxed_in": "r²SCAN", "before_relaxation": {"source": "a calculated one from the Alexandria database", "space_group": "C2/m", "cell": {"a": 10.463, "b": 6.362, "c": 4.686, "beta": 92.62}, "sites": [["K", "4i", 0.3405, 0, 0.6903], ["Pu", "2a", 0, 0, 0], ["O", "4i", 0.1313, 0, 0.2634], ["F", "8j", 0.098, 0.2586, 0.7888]]}}, "values": {"formation_energy_eV_per_atom": -3.077, "energy_above_hull_meV_per_atom": 17, "cohesive_energy_eV_per_atom": 4.65, "band_gap_eV": 1.63, "gap_is_direct": false, "least_direct_gap_eV": 1.7, "density_g_per_cm3": 4.9, "volume_Å3_per_atom": 16.2, "magnetic_order": "ferromagnetic", "kind_of_order_is_decided_in_this_method": false, "net_moment_μB_per_formula_unit": 2.0, "formation_energy_with_spin_orbit_eV_per_atom": -3.115, "band_gap_with_spin_orbit_eV": 1.57, "dimensions_of_bonding": 3, "is_polar": false, "nearest_neighbours_Å": {"Pu–O": 1.76, "Pu–F": 2.2, "K–F": 2.73}, "neighbours": {"K": "8 F at 2.73 to 3.13 Å and 3 O (1 at 2.87 and 2 at 3.18 Å) [1 more O at 3.42 Å]", "Pu": "2 O at 1.76 Å (180° apart) and 4 F at 2.20 Å [PuO₂F₄ octahedron, uneven bonds, angles 83 to 97°]", "O": "1 Pu at 1.76 Å and 3 K (1 at 2.87 and 2 at 3.18 Å)", "F": "1 Pu at 2.20 Å and 4 K at 2.73 to 3.13 Å"}, "shortest_distances_of_other_pairs_Å": {"K–K": 3.77, "K–Pu": 3.77}, "lowest_mixture_of_other_formulas": [{"formula": "K5Pu2O4F9", "space_group": "C2/c", "share_of_atoms": 0.889, "formation_energy_eV_per_atom": -3.094, "structure_is_by_analogy": true}, {"formula": "PuO2F2", "space_group": "R-3m", "share_of_atoms": 0.111, "formation_energy_eV_per_atom": -3.091, "structure_is_by_analogy": true}], "energy_above_that_mixture_meV_per_atom": 17}, "notes_on_the_results": {"notes": ["The lowest orders that were compared lie within 1 meV per magnetic atom of each other, so in this method the crystal would order only below about 10 K, if at all, unless other pairs of spins couple more strongly.", "The magnetic order is undecided, since the lowest states are too close to rank with confidence.", "The band gap is indirect, from the zone-boundary point k = (1, 0, −0.5) to the zone-boundary point k = (0.5, 0.5, 0). Both edges of the gap belong to the majority spin. The least direct gap within one spin lies at the zone-boundary point k = (1, 0, 0). r²SCAN puts the filled 5f levels of plutonium too high and the empty ones too low, so the real gap may be much wider than r²SCAN's, as it was by 1.5 to 2 eV in our tests of three dioxides. Here k is in the reciprocal axes of the conventional cell."]}, "run_times": {"relaxation_and_ground_state": ["The learned potential PET-OMat, first guess at the structure, which DFT may not use (9 atoms): 5 s on 4 vCPUs (AMD EPYC).", "r²SCAN single point, 8 runs: from 9 s (9 atoms, 60 k-points, light settings) to 53 s (18 atoms, 36 k-points, spin-polarised, light settings) on 4 vCPUs (Intel Xeon), summing to 3.8 min.", "r²SCAN single point, 10 runs (spin-polarised): from 11 s (18 atoms, 30 k-points, light settings) to 58 s (18 atoms, 126 k-points) on 16 vCPUs (Intel Xeon), summing to 3.9 min.", "r²SCAN relaxation (9 atoms, 60 k-points, spin-polarised, 10 steps): 37 s on 16 vCPUs (Intel Xeon).", "r²SCAN single point with band energies, 2 runs (9 atoms, 252 k-points, spin-polarised): 17 s (bands at 32 k-points) and 32 s (bands at 123 k-points) on 16 vCPUs (Intel Xeon).", "r²SCAN single point with band energies (9 atoms, 48 k-points, bands at 14 k-points, spin-polarised): 36 s on 4 vCPUs (Intel Xeon).", "r²SCAN+SOC single point with band energies (9 atoms, 48 k-points, bands at 14 k-points): 27 s on 16 vCPUs (Intel Xeon).", "Together these used 1.8 vCPU-hours."]}}